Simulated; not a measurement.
{"formula": "Rb3KCl4", "space_group": "Pm-3m", "property": "spin–orbit splittings at the band edges", "method": {"name": "r²SCAN with spin–orbit coupling", "program": "dft", "known_error": "In our tests on 11 semiconductors with no atom heavier than tellurium, r²SCAN's split-off energies were typically 5% under the measured ones (in Carrier and Wei, arXiv:cond-mat/0403409), while its gaps are usually too narrow, and its spin splittings have had only one test against measurement (Sakano et al., arXiv:1205.3005)."}, "notes": ["The bands, and so the gap, were made self-consistent with spin–orbit coupling, with no atom moved.", "The crystal has an inversion, which with time reversal keeps every level twofold, so no band's spins are split.", "The remaining notes are on the crystal's structure and ground state.", "The gap of a halide in r²SCAN+rVV10 is typically 25 to 35% too narrow, by our tests."], "values": {"r²SCAN_gap_without_the_coupling_eV": 5.67, "r²SCAN_gap_with_the_coupling_eV": 5.63, "valence_top_at": "Γ", "conduction_bottom_at": "Γ", "valence_spin_splitting_meV": 0, "valence_spin_splitting_coefficient_α_eV_Å": 0, "conduction_spin_splitting_meV": 0, "conduction_spin_splitting_coefficient_α_eV_Å": 0}, "structure": {"cell": {"a": 6.481}, "sites": [["Rb", "3c", 0, 0.5, 0.5], ["K", "1a", 0, 0, 0], ["Cl", "1b", 0.5, 0.5, 0.5], ["Cl", "3d", 0.5, 0, 0]], "relaxed_in": "r²SCAN+rVV10", "starting_structure": "a calculated one from the Open Quantum Materials Database"}, "ground_state": {"method": "r²SCAN+rVV10", "program": "dft", "energy_above_hull_meV_per_atom": 11, "magnetic_order": "none"}, "notes_on_the_results": {"notes": ["Without the coupling, the valence edge at Γ has three levels within 1.0 meV. With it, the second pair of levels there lies under 1 meV lower than the first, and the third 88 meV lower. The closest fit to one threefold level has a split-off energy of 88 meV. That doesn't count as a value, since without the coupling another level lies only 96 meV beyond them, and may be among those pairs.", "Without the coupling, the conduction edge isn't a threefold level that lies clear of the other bands, so it gets no split-off energy.", "The remaining notes are on the crystal's structure and ground state.", "The crystal's relaxation began in space group Pm with 8 atoms in the primitive cell, and ended within 0.03 Å of the higher symmetry of space group Pm-3m."]}, "run_times": {"this_property": ["r²SCAN single point, 2 runs (8 atoms): 20 s (128 k-points) and 23 s (36 k-points) on 4 vCPUs (Intel Xeon).", "r²SCAN single point with band energies, 2 runs (8 atoms, 36 k-points): 16 s (bands at 5 k-points) and 27 s (bands at 96 k-points) on 4 vCPUs (Intel Xeon).", "r²SCAN+SOC single point with band energies (8 atoms, 36 k-points, with a search for the band edges over many further k-points): 14 s on 16 vCPUs (Intel Xeon).", "Together these used 9.5 vCPU-minutes."]}}